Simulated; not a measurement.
{"formula": "VNiZn", "space_group": "I4mm", "property": "electric field gradients and quadrupole couplings", "method": {"name": "r²SCAN", "program": "our DFT code", "known_error": "In our tests on 74 crystals, none a known magnet or with a U, 83 quadrupole couplings lay typically 10% from the measured ones, but small ones can be far off, and in four salts with nearly degenerate d orbitals Fe's Mössbauer splittings were mostly 1.6 to 3 times too large."}, "notes": ["The gradients are for atoms at rest. Vzz is the tensor's principal value of largest size. A coupling is the size of eQVzz/h, for the isotope's tabulated quadrupole moment Q (Stone, IAEA, INDC(NDS)-0833, 2021).", "The gradient at Ni is less sure than the known error says. In our repeats of gradients over 0.3 × 10²¹ V/m² that passed our other checks, our DFT code's and VASP's sizes differed by over a quarter at 17 of 48 sites of Ni and 12 of 44 of Ir, against 4% of all others.", "The gradients are those of the magnetic state, whose order, uneven filling of the orbitals or slight distortion can give a site a gradient or an asymmetry that the structure's symmetry forbids. Where it makes a site's atoms differ, the largest is given. An NQR line leaves out the hyperfine field of that order, which would split it."], "caution": "Some of these results are doubtful; see the notes after them.", "values": {"sites": {"V": {"Vzz_1e21_V_per_m2": 2.51, "asymmetry": 0.15, "Vzz_axis": "along c", "isotope": "51V", "quadrupole_coupling_size_MHz": 3.16, "highest_NQR_line_MHz": 0.675}, "Ni": {"Vzz_1e21_V_per_m2": 0.28, "asymmetry": 0.52, "isotope": "61Ni", "quadrupole_coupling_size_MHz": 1.09, "highest_NQR_line_MHz": 0.57}, "Zn": {"Vzz_1e21_V_per_m2": -2.3, "asymmetry": 0.07, "isotope": "67Zn", "quadrupole_coupling_size_MHz": 6.78, "highest_NQR_line_MHz": 2.03}}}, "structure": {"cell": {"a": 2.601, "c": 10.939}, "sites": [["V", "2a", 0, 0, 0], ["Ni", "2a", 0, 0, 0.3415], ["Zn", "2a", 0, 0, 0.6847]], "relaxed_in": "r²SCAN", "starting_structure": "a calculated one from the Alexandria database"}, "ground_state": {"method": "r²SCAN", "program": "our DFT code", "energy_above_hull_meV_per_atom": 59, "magnetic_order": "antiferromagnetic"}, "notes_on_the_results": {"notes": ["By Löwdin's projections, V's d orbitals hold 4.10 electrons, and dxy + dx²−y² − (dxz + dyz)/2 − dz² is +0.19, with z along the axis of Vzz. These counts move charge from anions to cations, so they compare only between sites with like neighbours, and to about 0.03 electron. A positive imbalance makes Vzz more positive, but uneven p orbitals, which aren't counted, often outweigh it.", "At Ni and Zn, a coarser mesh of k-points may change the gradient by up to a quarter, or by 0.04 × 10²¹ V/m² where it is small.", "The remaining notes are on the crystal's structure and ground state.", "Only some starts reach its moments, and DFT often gives such a metal moments that the real one lacks, so this one's may not be real."]}, "run_times": {"this_property": ["Our DFT code, r²SCAN single point with electric field gradients, 2 runs (6 atoms, spin-polarised): 2.4 min (2,304 k-points) and 3.0 min (5,346 k-points) on 16 vCPUs (Intel Xeon).", "Our DFT code, r²SCAN single point (6 atoms, 1,200 k-points, spin-polarised): 3.2 min on 4 vCPUs (Intel Xeon).", "Together these used 98 vCPU-minutes."]}}